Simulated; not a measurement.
{"formula": "NbP", "space_group": "I4_1md", "property": "Seebeck coefficient against doping and temperature", "of": {"carriers": "electrons"}, "method": {"name": "Boltzmann equation at a constant relaxation time, on r²SCAN's bands with spin–orbit coupling", "program": "The DFT code and BoltzTraP2 26.3.1", "known_error": "In our tests on six undoped semimetals at 300 K, it had the wrong sign in four, and missed the measured coefficients by 9 to 177 μV/K. Our only test on a doped crystal whose bands overlap by over 0.1 eV in r²SCAN was Cu₃SbSe₄, which is really a semiconductor, and there it missed measured coefficients by up to 340 μV/K."}, "notes": ["BoltzTraP2 interpolated the bands from 706 k-points that symmetry leaves distinct, and misses further points near the edges by about 2 meV.", "Each mass is that of one parabolic band with as many electrons and the same conductivity or Seebeck coefficient. Those are of the electrons alone, and count the undoped crystal's own among them.", "The values without an axis are for grains of all orientations side by side.", "While one sign of carrier conducts, the coefficient depends on how the relaxation time changes with energy, and not on its length. The second set of values has scattering in proportion to the density of states, which in doped crystals missed measurements by more, nearly always falling short, and sometimes had the wrong sign. Among undoped semimetals it had the measured sign in CoSi, NbP, NbAs and TaAs, but on r²SCAN's bands not in Fe₂VAl.", "Doping only moves the Fermi level in the static crystal's bands, which is crude at 10²¹ per cm³. Phonon drag and polarons are left out, and whether the crystal can be so doped or so heated isn't calculated."], "caution": "Some of these results are doubtful; see the notes after them.", "values": {"net_doping_per_cm3": [1e+18, 1e+19, 1e+20, 1e+21], "seebeck_coefficient_microvolt_per_K": {"300 K": [-26, -31, -56, -46], "600 K": [-14, -17, -42, -79], "900 K": [-13, -14, -28, -87]}, "seebeck_coefficient_with_scattering_by_density_of_states_microvolt_per_K": {"300 K": [9, 9, 9, 4], "600 K": [10, 10, 12, 14], "900 K": [6, 6, 8, 14]}, "seebeck_coefficient_by_axis_microvolt_per_K": {"a": {"300 K": [-28, -33, -55, -43], "600 K": [-15, -18, -42, -75], "900 K": [-12, -13, -26, -82]}, "c": {"300 K": [-10, -18, -66, -59], "600 K": [-5, -8, -42, -103], "900 K": [-19, -20, -38, -116]}}, "conductivity_over_relaxation_time_1e18_per_ohm_m_s": {"300 K": [28, 28, 35, 97], "600 K": [42, 42, 44, 90], "900 K": [58, 58, 59, 87]}, "conductivity_over_relaxation_time_by_axis_1e18_per_ohm_m_s": {"a": {"300 K": [38, 38, 47, 120], "600 K": [55, 55, 58, 120], "900 K": [75, 75, 76, 110]}, "c": {"300 K": [8.9, 9.0, 11, 41], "600 K": [16, 16, 16, 39], "900 K": [24, 24, 25, 39]}}, "undoped_seebeck_coefficient_microvolt_per_K": {"300 K": -26, "600 K": -14, "900 K": -13}, "undoped_seebeck_coefficient_with_scattering_by_density_of_states_microvolt_per_K": {"300 K": 9, "600 K": 9, "900 K": 6}, "undoped_seebeck_coefficient_by_axis_microvolt_per_K": {"a": {"300 K": -28, "600 K": -15, "900 K": -12}, "c": {"300 K": -9, "600 K": -4, "900 K": -18}}, "undoped_conductivity_over_relaxation_time_1e18_per_ohm_m_s": {"300 K": 28, "600 K": 42, "900 K": 58}, "undoped_conductivity_over_relaxation_time_by_axis_1e18_per_ohm_m_s": {"a": {"300 K": 37, "600 K": 55, "900 K": 75}, "c": {"300 K": 8.9, "600 K": 16, "900 K": 24}}, "undoped_carriers_of_each_sign_per_cm3": {"300 K": 5.7e+19, "600 K": 1.4e+20, "900 K": 2.9e+20}, "fermi_level_above_the_conduction_band_bottom_eV": {"300 K": [0.04, 0.05, 0.08, 0.21], "600 K": [0.03, 0.04, 0.06, 0.19], "900 K": [0.03, 0.03, 0.04, 0.16]}, "conductivity_mass_in_electron_masses": {"300 K": [0.12, 0.12, 0.14, 0.29], "600 K": [0.2, 0.2, 0.21, 0.33], "900 K": [0.3, 0.3, 0.3, 0.39]}, "seebeck_mass_in_electron_masses": {"300 K": [1.0, 1.1, 1.1, 1.6], "600 K": [1.3, 1.3, 1.4, 1.6], "900 K": [1.6, 1.6, 1.6, 1.7]}, "highest_power_factor_over_relaxation_time_1e10_W_per_m_K2_s": {"300 K": 20, "600 K": 56, "900 K": 66}, "doping_at_that_power_factor_per_cm3": {"300 K": 8e+20, "600 K": 1e+21, "900 K": 1e+21}, "seebeck_coefficient_at_that_power_factor_microvolt_per_K": {"300 K": -49, "600 K": -79, "900 K": -87}, "overlap_of_these_bands_eV": 0.18}, "structure": {"cell": {"a": 3.34, "c": 11.448}, "sites": [["Nb", "4a", 0, 0, 0], ["P", "4a", 0, 0, 0.4171]], "relaxed_in": "r²SCAN", "starting_structure": "a calculated one from the Materials Project"}, "ground_state": {"method": "r²SCAN", "program": "dft", "energy_above_hull_meV_per_atom": 0, "magnetic_order": "none"}, "notes_on_the_results": {"notes": ["The undoped crystal's own electrons and holes change the coefficient by 10 μV/K or more up to 10²⁰ per cm³ at 300 K, up to 10²¹ at 600 K and up to 10²¹ at 900 K, and the second set's often at heavier doping and lower temperature too. Those values hang on the overlap, and on giving electrons and holes the same relaxation time. r²SCAN can close a real gap. HSE06 gives these bands no gap.", "The bands have an overlap of 0.18 eV, against an overlap of 0.21 eV without spin–orbit coupling. A narrow gap or an overlap can change much with the method, and these results with it.", "Within 0.3 eV of their bottom, the conduction bands have minima at a point near k = (0.51, 0, 0.02) (4 valleys), at a point near k = (0.23, 0.23, 0) (4 valleys, with one spin, 0.13 eV higher) and at a point near k = (0.23, 0.22, 0.01) (4 valleys, with one spin, 0.16 eV higher). Here k is in the reciprocal axes of the conventional cell. Valleys with a barrier of under 15 meV between them count as one. Where the coupling parts the spins, a valley that is named for a point may lie beside it.", "If the real crystal has a gap, even HSE06 may leave it too narrow or closed, since the structure was relaxed without one, which can move the bonds that set it.", "The undoped values hang on the overlap, and the coefficient above all on the assumption that electrons and holes have the same relaxation time. At 300, 600 and 900 K the two sets disagree even in its sign, so the bands alone don't settle it.", "The highest power factor is sought among the dopings of 10¹⁷ to 10²¹ per cm³ that give the coefficient the carriers' own sign, and leave the Fermi level within 0.5 eV of the overlap. At 600 and 900 K it is still rising at one of those limits. At 300, 600 and 900 K its coefficient is under 100 μV/K in size, so the carriers' own conduction of heat would leave a poor thermoelectric.", "The remaining notes are on the crystal's structure and ground state.", "The ground state's bands, in r²SCAN, touch or overlap only slightly, and that functional can close a real gap."]}, "run_times": {"this_property": ["r²SCAN+SOC single point with band energies, 4 runs (4 atoms, 800 k-points): from 9 s (bands at 65 k-points) to 35 s (bands at 252 k-points) on 16 vCPUs, summing to 85 s.", "BoltzTraP2, band interpolation and Boltzmann transport (4 atoms, 8 bands, 706 irreducible k-points): 57 s on 4 vCPUs (AMD EPYC).", "BoltzTraP2, band interpolation and search for valleys (4 atoms, 8 bands, 706 irreducible k-points): 47 s on 4 vCPUs (AMD EPYC).", "Together these used 30 vCPU-minutes."]}}